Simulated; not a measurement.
{"film": "amorphous InGaZnO₄", "defect": "one H in an oxygen vacancy", "method": "Plane-wave PAW DFT in VASP 6.6.1, with the potentials In_d, Ga_d_GW, Zn, O and H, at 450 eV, in a periodic amorphous cell of about 72 metal atoms, made self-consistent at the one k-point (¼, ¼, ¼). Each run begins with a rough one in PBEsol, which in a charged cell gives a BRMIX warning, as it starts from neutral atoms. Every run is a single point at a structure that r²SCAN relaxed in our DFT code, in a cell that a learned potential had quenched. A defect's structure is a minimum from a search about one site. It needn't be the lowest there, nor its charge the stable one. The cell has one defect for about 100 O, and a uniform background cancels any charge. Its O are matched to the perfect film's by the least movement, which also names any vacant site, and a distance from the defect is from the nearest of that site and its H. r²SCAN and LAK are meta-GGAs, and HSE06 is a screened hybrid. A quadrupole coupling, as NMR sees it, is C_Q = eQV_zz/h, where V_zz is the largest principal value in size of the electric field gradient at the nucleus, with the atoms at rest and no spin. η is that tensor's asymmetry, from 0 to 1, and near 1 the sign of C_Q means little. Q is 2.85783 for ²H, −25.58 for ¹⁷O, 772 for ¹¹⁵In, 107 for ⁷¹Ga and 122 for ⁶⁷Zn, in mb (Pyykkö, Mol. Phys. 116, 1328, 2018), the last good to 8%. The cores are frozen, so their polarisation is left out. The atoms described are any H, any hydroxyl's O, the nearest metal to any H on metal and, where electrons are trapped, the nearby metal or pair of metals whose spheres gain most s electrons in r²SCAN. Beside an H, those must also match the metals that hold the electrons in our DFT code. If that leaves no O or no metal, the most changed one is added, which is that within 4 Å whose 1s level the defect moves most, up or down. In, Ga and Zn count as bonded to O within 2.65, 2.35 and 2.5 Å, and to H within 2.45, 2.2 and 2.25, and H to O within 1.3.", "film's_making": "The film is modelled by 8 cubic, periodic and stoichiometric cells of 168 atoms, with no surface and no hydrogen of their own. A learned potential cooled each from a melt, at 10 K/ps from 1,900 to 700 K, at no pressure. r²SCAN relaxed the cells to zero pressure, though a cube keeps a shear stress of about 1 GPa, and aged them: it put a vacancy (neutral, and +2) or a proton at each O, or a hydride beside each metal atom, relaxed, undid that and relaxed again, and kept any form that was over 0.04 eV lower with no O–O or metal–metal bond. A wider search can still find lower ones. A sputtered or ALD film isn't made so, and its structure may differ.", "known_errors": "Against PySCF's r²SCAN with all electrons in 11 small molecules, the gradients at In, Ga and Zn were on average 10 to 12% too small with the usual potentials, and 2 to 4% with semicore ones, which free the next s and p shells. With either they were about 4% too small at O, and 3% too large at H. In four cells of amorphous InGaZnO₄, semicore potentials raised In's by 10%, Ga's by 9% and Zn's by 4%. No value here is corrected for that. In five defects' cells with the usual potentials, a cutoff of 600 eV or four k-points moved an element's in r²SCAN by under 1% on average. No larger cell was tried, and no second code has repeated a film.", "lab_check": "Against seven measured couplings of Zn, Ga and O in crystalline oxides and hydroxides, r²SCAN's median miss was 20%, which misses our bar of 15%, LAK's 20% and HSE06's 18%. r²SCAN's were 20 to 26% too small at three Ga, 43% at the one Zn, and up to 17% too large at three O. With semicore potentials, which we tried afterwards, its median miss was 18%. We found none at In or H, or in a film.", "series": "Quadrupole couplings: single H atoms in oxygen vacancies in amorphous InGaZnO₄", "cell": {"name": "cell 6, site 132, from a later search", "atoms_with_no_defect": "In24 Ga24 Zn24 O96", "side_Å": 12.75, "film's_density_g/cm³": 5.84}, "charge": "−1", "hydrogen_is": "H on metal", "metals_about_the_vacant_site_in_the_perfect_film": "GaZn3", "atoms_within_4_Å_of_the_defect_or_described_below,_by_their_numbers_in_this_cell,_xyz_in_Å": "the vacant site: -1.59 0.17 0.88; H 167: 0.00 0.00 0.00; Zn 63: -1.55 0.63 -0.61; Zn 55: -0.11 -1.13 1.39; Zn 71: -3.19 -0.68 0.76; Ga 45: -2.39 1.70 1.64; Zn 70: 1.18 1.01 -1.27; O 137: 1.82 -0.46 1.60; O 81: -0.40 2.29 -1.28; O 93: -0.13 -2.65 0.05; O 153: 1.88 -0.75 -1.74; O 132: -1.71 -0.74 -2.00; In 20: 0.05 -1.80 -2.06; O 76: 1.82 2.14 0.22; O 98: -0.86 -1.35 3.19; Ga 34: 1.65 1.40 1.91; O 112: -2.76 1.11 3.38; O 86: 0.12 1.48 2.92; O 150: -1.47 3.26 1.13; O 134: -3.05 -2.49 -0.15; O 117: -3.12 1.87 -1.39; In 23: 3.13 -0.89 -0.01; O 75: -4.15 2.16 1.08; In 19: -2.96 -1.00 3.71; O 72: -4.37 -1.44 2.22; O 125: -4.85 -0.30 -0.36; Ga 46: 0.60 3.58 -0.25; Ga 41: -4.73 1.53 -0.54; Zn 54: 0.20 -0.02 4.31; O 82: 1.77 1.70 -3.10", "about_this_form": ["Its H is bonded as at charge +1, and metals nearby trap the two further electrons. Except in Ga-rich films with no In, such forms nearly always lie over their site's form at +1 in HSE06, even with the Fermi level at the conduction edge."], "nuclei": [{"nucleus": "²H of atom 167", "is": "an H on metal", "neighbours_(and_how_many_O_each_metal_has)": "Zn at 1.78 Å (3 O), Zn at 1.80 Å (3 O), Zn at 2.01 Å (4 O); nearest O at 2.47 and 2.65 Å", "C_Q_MHz": {"r²SCAN": -0.032, "LAK": -0.033, "HSE06": -0.034}, "η": {"r²SCAN": 1.0, "LAK": 0.98, "HSE06": 0.96}}, {"nucleus": "¹⁷O of atom 86", "is": "the most changed O within 4 Å", "neighbours_(and_how_many_O_each_metal_has)": "Ga at 1.84 Å (4 O), Zn at 1.93 Å (4 O), Zn at 2.04 Å (4 O)", "from_the_defect_Å": 2.97, "in_the_perfect_film": "Ga at 1.87 Å (4 O), Zn at 1.96 Å (4 O), Zn at 2.14 Å (4 O), Ga at 2.24 Å (5 O)", "moved_from_there_Å": 0.16, "in_the_perfect_film_in_r²SCAN": {"C_Q_MHz": -2.93, "η": 0.28}, "C_Q_MHz": {"r²SCAN": -3.73, "LAK": -3.6, "HSE06": -3.84}, "η": {"r²SCAN": 0.94, "LAK": 0.94, "HSE06": 0.92}}, {"nucleus": "⁶⁷Zn of atom 63", "is": "the nearest metal to an H on metal", "neighbours": "O at 1.96, 2.12 and 2.15 Å; H at 1.78 Å; nearest metal Zn at 2.51 Å", "from_the_defect_Å": 1.56, "in_the_perfect_film": "O at 1.89, 1.95, 1.99 and 1.99 Å; nearest metal Zn at 2.93 Å", "moved_from_there_Å": 0.43, "in_the_perfect_film_in_r²SCAN": {"C_Q_MHz": -18.0, "η": 0.83}, "C_Q_MHz": {"r²SCAN": 7.5, "LAK": 7.7, "HSE06": 7.9}, "η": {"r²SCAN": 0.52, "LAK": 0.55, "HSE06": 0.62}}, {"nucleus": "⁷¹Ga of atom 45", "is": "a metal with a share of the trapped electrons", "neighbours": "O at 1.87, 1.89 and 1.90 Å; nearest metal Zn at 2.63 Å", "from_the_defect_Å": 1.89, "in_the_perfect_film": "O at 1.86, 1.88, 1.92, 2.00 and 2.24 Å; nearest metal Zn at 3.06 Å", "moved_from_there_Å": 0.45, "s_electrons_gained_in_r²SCAN": 0.08, "in_the_perfect_film_in_r²SCAN": {"C_Q_MHz": -21.9, "η": 0.26}, "C_Q_MHz": {"r²SCAN": -11.6, "LAK": -11.1, "HSE06": -12.0}, "η": {"r²SCAN": 0.4, "LAK": 0.58, "HSE06": 0.4}}], "other_atoms_within_4_Å": {"columns": "the atom (and its neighbours), its distance from the defect in Å, C_Q in MHz in the perfect film in r²SCAN, the same here in r²SCAN, LAK and HSE06, and η here in r²SCAN", "rows": ["Zn 55 (3 O and 1 H, was 4 O) 1.80 -14.6 20.4 20.9 -20.9 0.97", "Zn 71 (3 O, was 4 O) 1.82 -13.8 -15.4 -16.6 -16.7 0.29", "Zn 70 (4 O and 1 H, was 4 O) 2.01 28.9 20.9 21.2 -21.5 0.99", "O 137 (InGaZn2) 2.47 2.22 -2.27 -2.19 -2.36 0.54", "O 81 (InGaZn3) 2.65 -2.76 -2.27 -2.23 -2.33 0.80", "O 93 (In2GaZn) 2.65 1.91 1.72 1.71 1.70 0.42", "O 153 (In2Zn2, was In2Zn) 2.67 -4.02 -3.42 -3.27 -3.66 0.18", "O 132 (In2Zn) 2.73 5.69 5.10 4.80 5.29 0.50", "In 20 (5 O) 2.74 229 219 217 233 0.46", "O 76 (Ga2Zn) 2.82 3.73 3.10 2.95 3.22 0.73", "O 98 (InZn3) 2.86 -1.27 -1.91 -1.83 -1.95 0.76", "Ga 34 (4 O) 2.89 16.5 16.7 16.7 17.3 0.67", "O 112 (InGa2) 2.92 5.72 5.42 5.14 5.63 0.64", "O 150 (In2Ga, was In2Ga2) 3.11 -3.30 -3.70 -3.50 3.92 0.98", "O 134 (In2GaZn) 3.20 -3.03 -2.88 -2.76 -3.00 0.45", "O 117 (In2GaZn) 3.23 1.40 -1.28 -1.25 -1.34 0.80", "In 23 (5 O) 3.25 -209 -228 -225 -239 0.72", "O 75 (Ga2Zn) 3.26 4.79 4.38 4.08 4.54 0.65", "In 19 (5 O) 3.35 -109 -127 -125 -136 0.81", "O 72 (In3Zn) 3.48 -2.98 -3.08 -2.88 -3.28 0.30", "O 125 (In2GaZn) 3.52 2.77 2.98 2.82 3.12 0.27", "Ga 46 (5 O, was 6 O) 3.64 11.7 15.1 15.3 15.6 0.63", "Ga 41 (4 O) 3.70 12.6 9.6 9.5 9.8 0.60", "Zn 54 (4 O) 3.88 20.3 15.2 15.6 15.5 0.70", "O 82 (GaZn3) 3.96 -2.71 -2.74 -2.57 -2.88 0.68"]}, "run_times": ["r²SCAN ground state, with core levels and field gradients, in VASP, 2 runs (168 atoms): 497 to 1,098 s each on 16 vCPUs (AMD EPYC, Intel Xeon).", "LAK ground state, with core levels and field gradients, in VASP (168 atoms): 1,049 s on 16 vCPUs (Intel Xeon).", "HSE06 ground state, with core levels and field gradients, in VASP (168 atoms): 2,899 s on 16 vCPUs (Intel Xeon)."]}